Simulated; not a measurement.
{"formula": "Sr3Pd4Si4", "space_group": "Immm", "property": "orbital make-up of the electronic states", "method": {"name": "r²SCAN, with Löwdin's projections of the states", "program": "our DFT code", "known_error": "In our tests on 61 crystals, our DFT code and VASP agreed within 0.05 eV on a centre and 1 point on a share nine times in ten, but another choice of orbitals often changes a share by 10 to 60% of itself, and typically moves a centre by 0.1 eV, or by 0.3 for an early metal's d and 0.7 for a metal's p."}, "notes": ["Our DFT code projects the states on free atoms' orbitals, made orthogonal by Löwdin's method, and our own script averages over energy, so counts and shares are approximate.", "A shell's centre is the mean energy of the middle 80% of its filled states, over all its element's atoms, and its marks are the means around their 10% and 90% points. Its count includes its share of the bonds, so a formally empty shell has one too.", "Energies are from the Fermi level, and states are counted down to −12 eV, or −17 for Si 3p. A shell may have gaps between its marks, so its centre is a mean and needn't be a level. Weight in a distant band can pull a mark far out, and the centre too.", "Densities of states are of both spins, and are converged to about 5%, except beside narrow peaks and in dips. Those at the Fermi level are averaged over about 0.1 eV, so beside a steep edge they take in its tail.", "The rest of the states lies in shells that aren't named, such as most elements' outer s, or in no orbital, as between the atoms. Most metals' empty p shells aren't projected on, so their neighbours' counts and shares take in part of that weight.", "The empty d shell of Sr is projected on for the shares, and not for the counts.", "The d shell of Sr is wide enough to take in part of the neighbours' states, so its weight at the Fermi level can be too high."], "structure": {"cell": {"a": 4.274, "b": 4.44, "c": 24.287}, "sites": [["Sr", "2a", 0, 0, 0], ["Sr", "4j", 0.5, 0, 0.1459], ["Pd", "4i", 0, 0, 0.248], ["Pd", "4j", 0.5, 0, 0.3998], ["Si", "4i", 0, 0, 0.4518], ["Si", "4j", 0.5, 0, 0.2984]], "relaxed_in": "r²SCAN", "starting_structure": "a calculated one from the Open Quantum Materials Database"}, "values": {"filled_shells": {"Pd 4d": {"electrons_per_atom": 9.4, "centre_eV": -3.57, "lower_mark_eV": -5.0, "upper_mark_eV": -2.1}, "Si 3p": {"electrons_per_atom": 3.2, "centre_eV": -2.78, "lower_mark_eV": -5.3, "upper_mark_eV": -0.5}}, "states_at_the_fermi_level_per_eV_per_atom": 0.44, "mean_states_per_eV_per_atom_in_ranges_from_the_fermi_level": {"−1.5 to 0 eV": 0.49, "−0.3 to 0 eV": 0.43, "0 to 0.3 eV": 0.47, "0 to 1.5 eV": 0.43}, "shares_at_the_fermi_level_percent": {"Si 3p": 46, "Sr 4d": 22, "Pd 4d": 20, "the rest": 11}, "states_at_the_fermi_level_per_eV_per_atom_of_its_element": {"Sr 4d": 0.36, "Pd 4d": 0.25, "Si 3p": 0.56}}, "ground_state": {"method": "r²SCAN", "program": "our DFT code", "energy_above_hull_meV_per_atom": 16, "magnetic_order": "none"}, "notes_on_the_results": {"notes": ["Within 1.5 eV of the Fermi level the density of states, per eV and atom and averaged over about 0.1 eV, is highest (0.68) at −0.85 eV. Within 1.5 eV of the Fermi level it is lowest (0.37) at +1.10 eV."]}, "run_times": {"this_property": ["Our DFT code, r²SCAN single point with density of states, 2 runs (11 atoms, 9×9×9 k-mesh, 16×16×16 k-mesh for the density of states): 64 to 65 s each on 16 vCPUs (AMD EPYC).", "Of these, the runs added for the analysis of the shells (methods run: r²SCAN) used 17 vCPU-minutes.", "Of these, the runs added for the analysis of the Fermi level (methods run: r²SCAN) used 17 vCPU-minutes.", "A calculation may also rest on runs that weren't added for it."]}}